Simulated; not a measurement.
{"series": "The residual resistivity of Ta (bcc) with Rh on sites of Ta", "what_changes": "their number", "about": "These values are gathered from the members' own records, and the series may have further members that aren't given here. A pair of members is compared in the methods that have both. The methods disagree on it if two put it in opposite orders, each by more than any stated margin, and it's otherwise too close to tell if one is within that margin. Signs are counted likewise. A percentage is null where the mean size is within the margin. Agreement between methods doesn't show that they're right.", "quantities": [{"quantity": "the residual resistivity, in µΩ·cm", "methods_and_checks": ["The Kubo–Greenwood formula on plane-wave DFT in VASP, with our own extrapolation from an added scattering rate η to none, in three random supercells of about 200 sites, with their atoms at rest after relaxations by a learned potential and then PBEsol. The cells' scatter leaves a value unsure by several per cent or more, in all the methods alike, so close members' order is unsure. We didn't calculate whether a crystal would hold so much disorder. We compared about 680 of our results with about 3 defects for each 100 sites, in PBEsol, with the dilute limit by another method and program, which they needn't match exactly. In hosts with ample carriers, about 530 defects with no spin gave a median of 0.99 times that limit, with four fifths between 0.78 and 1.22 times, and all between 0.3 and 2.5. Another 70 weak scatterers, whose limit is under 5 µΩ·cm, gave 0.8 to 2.3 times, and 34 that were run with spin 0.2 to 1.9. In semimetals and other hosts with few carriers, 46 gave 0.1 to 3.3 times. That leaves out the cases that we call unresolved and ten whose guests lay in another place, and no larger amount was compared. The functionals share these errors, so their spread is no bound on them. This method narrowly passed its lab check on crystals. r²SCAN (or PBEsol, for three with moments) was off by a factor of 1.32 on average, where our limit for passing is 1.35, against the measured residual resistivities of 21 crystals with 2 to 26% of vacancies or solutes. It gave 0.6 to 1.3 times the measured value, but 3.5 times for one nitride whose perfect crystal is unstable. It put in the right order all ten pairs that differ only in amount, and whose measured values differ by over 20%. None had interstitials or exchanged atoms, and none was of NiAl, TiN, Ru, Mo, Rh or Ir."], "members": [{"member": "3.0 for each 100 of all its sites", "r²SCAN": 6.8, "PBEsol": 7.2, "LDA": 7.4}, {"member": "12.0 for each 100 of all its sites", "r²SCAN": 34.7, "PBEsol": 33.2, "LDA": 31.9}], "agreement": {"margin": 2.0, "all methods": {"on_each_member's_sign": {"agree": 2, "disagree": 0}, "on_each_pair's_order": {"agree": 1, "disagree": 0}}, "PBEsol against r²SCAN": {"on_each_member's_sign": {"agree": 2, "disagree": 0}, "on_each_pair's_order": {"agree": 1, "disagree": 0}, "mean_difference": -0.55, "mean_absolute_difference_as_percent_of_the_mean_size": 4.6, "mean_absolute_difference_in_changes_between_members_as_percent_of_their_mean_size": 6.8}, "LDA against r²SCAN": {"on_each_member's_sign": {"agree": 2, "disagree": 0}, "on_each_pair's_order": {"agree": 1, "disagree": 0}, "mean_difference": -1.1, "mean_absolute_difference_as_percent_of_the_mean_size": 8.2, "mean_absolute_difference_in_changes_between_members_as_percent_of_their_mean_size": 12.2}}}]}